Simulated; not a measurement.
{"formula": "Zr3Ta3FeGa2", "space_group": "P-62m", "property": "relaxed structure and formation energy", "method": {"name": "r²SCAN", "program": "dft", "known_error": "On alloys and other crystals with few anions or none in our tests, it missed measured formation enthalpies by 0.05 eV per atom and volumes by 1.5% on average. Its competing phases and elements may have used any of our builds. Put on one zero, their energies agreed within 0.13 meV per atom in nine of ten, but about one magnetic run in fifty ended in another state."}, "notes": ["The values with spin–orbit coupling rest on a further run, with no atom moved. All the others leave it out.", "The hull is built from a list of measured and predicted phases of these elements, in the same method. Most of those were relaxed by a learned potential and then loosely by DFT, which in a few left the potential's cell as it was.", "In our tests the cohesive energies of 22 transition metals missed by 0.4 eV per atom on average, and a compound carries its elements' errors in proportion.", "The states at the Fermi level are averaged over about 0.1 eV.", "Our list of phases has no other structure of this formula, so none was compared.", "r²SCAN puts the magnetic metals Cr, Fe and Co too low in energy beside many of their compounds, so one that has been made can seem unstable, most of all where that element is among its competing phases. In our tests, the formation energies of CoSb, Co₂P, Zr₂Co, HfCo₂, FeGe, FeSi and Cr₃Si lay about 0.1 to 0.2 eV per atom above measured ones, but those of Pt's alloys with Cr or Fe (CrPt₃, FePt, FePt₃ and Fe₃Pt) lay about as far below."], "structure": {"cell": {"a": 7.544, "c": 3.311}, "sites": [["Zr", "3f", 0.405, 0, 0], ["Ta", "3g", 0.7563, 0, 0.5], ["Fe", "1a", 0, 0, 0], ["Ga", "2d", "1/3", "2/3", 0.5]], "relaxed_in": "r²SCAN", "before_relaxation": {"source": "a calculated one from the Open Quantum Materials Database", "space_group": "P-62m", "cell": {"a": 7.561, "c": 3.325}, "sites": [["Zr", "3f", 0.4052, 0, 0], ["Ta", "3g", 0.7546, 0, 0.5], ["Fe", "1a", 0, 0, 0], ["Ga", "2d", "1/3", "2/3", 0.5]]}}, "values": {"formation_energy_eV_per_atom": -0.3, "energy_above_hull_meV_per_atom": 70, "cohesive_energy_eV_per_atom": 6.0, "band_gap_eV": 0.0, "states_at_fermi_level_per_eV_per_atom": 0.7, "unenhanced_sommerfeld_coefficient_mJ_per_K2_per_mol_of_atoms": 1.64, "density_g_per_cm3": 10.29, "volume_Å3_per_atom": 18.14, "magnetic_order": "none", "formation_energy_with_spin_orbit_eV_per_atom": -0.303, "band_gap_with_spin_orbit_eV": 0.0, "states_at_fermi_level_with_spin_orbit_per_eV_per_atom": 0.74, "dimensions_of_bonding": 3, "is_polar": false, "nearest_neighbours_Å": {"Ta–Fe": 2.47, "Zr–Ga": 2.83}, "neighbours": {"Zr": "4 Ga at 2.83 Å, 1 Fe at 3.06 Å, 6 Ta (2 at 3.13 and 4 at 3.14 Å) and 2 Zr at 3.31 Å", "Ta": "2 Fe at 2.47 Å (84° apart), 2 Ga at 2.91 Å, 6 Zr (2 at 3.13 and 4 at 3.14 Å) and 4 Ta (2 at 3.18 and 2 at 3.31 Å)", "Fe": "6 Ta at 2.47 Å and 3 Zr at 3.06 Å", "Ga": "6 Zr at 2.83 Å, 3 Ta at 2.91 Å and 2 Ga at 3.31 Å"}, "shortest_distances_of_other_pairs_Å": {"Fe–Fe": 3.31}, "lowest_mixture_of_other_formulas": [{"formula": "Ta", "space_group": "P-42_1m", "share_of_atoms": 0.333, "formation_energy_eV_per_atom": -0.01, "lies_below_the_elements_reference": true, "structure_is_from": "the Materials Project"}, {"formula": "Zr3Ga2", "space_group": "P4/mbm", "share_of_atoms": 0.278, "formation_energy_eV_per_atom": -0.619, "structure_is_from": "the Materials Project"}, {"formula": "ZrGa", "space_group": "I4_1/amd", "share_of_atoms": 0.222, "formation_energy_eV_per_atom": -0.724, "structure_is_from": "the Materials Project"}, {"formula": "ZrFe2", "space_group": "Fd-3m", "share_of_atoms": 0.167, "formation_energy_eV_per_atom": -0.199, "structure_is_from": "the Materials Project"}], "energy_above_that_mixture_meV_per_atom": 70}, "notes_on_the_results": {"notes": ["DFT reaches this structure both by itself and after a learned potential has taken the relaxation's first steps. No distortion of lower symmetry was looked for, except any that an order of spins or orbitals brings, so the crystal may be unstable against one.", "The formation energy is relative to ω-Zr (lower in r²SCAN than its usual form), bcc Ta, ferromagnetic bcc Fe and α-Ga.", "No lower state came from starting with parallel or opposed spins. The first, coarse run had moments, which died in the relaxation."]}, "run_times": {"relaxation_and_ground_state": ["The learned potential PET-OMat, first guess at the structure, which DFT may not use (9 atoms): 11 s on 4 vCPUs (AMD EPYC).", "r²SCAN single point, 15 runs: from 10 s (9 atoms, 275 k-points, light settings) to 93 s (18 atoms, 150 k-points, spin-polarised, light settings) on 4 vCPUs, summing to 7.5 min.", "r²SCAN single point, 8 runs (spin-polarised): from 27 s (18 atoms, 180 k-points, light settings) to 3.6 min (36 atoms, 144 k-points, light settings) on 16 vCPUs (AMD EPYC), summing to 8.5 min.", "r²SCAN relaxation, 8 runs (spin-polarised): from 20 s (9 atoms, 275 k-points, 6 steps) to 1.8 min (18 atoms, 120 k-points, 7 steps) on 16 vCPUs (AMD EPYC), summing to 6.5 min.", "r²SCAN relaxation (9 atoms, 128 k-points, 4 steps): 16 s on 4 vCPUs (AMD EPYC).", "r²SCAN single point with band energies (9 atoms, 324 k-points, bands at 144 k-points): 11 s on 16 vCPUs (AMD EPYC).", "r²SCAN single point with density of states (9 atoms, 144 k-points, 1,152-point k-mesh for the density of states): 20 s on 4 vCPUs (AMD EPYC).", "r²SCAN+SOC single point with density of states (9 atoms, 144 k-points, 1,152-point k-mesh for the density of states): 23 s on 16 vCPUs (AMD EPYC).", "Together these used 4.7 vCPU-hours."]}}